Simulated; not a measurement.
{"formula": "VSb3(PO4)6", "space_group": "P1", "property": "effective masses", "method": {"name": "r²SCAN+U without spin–orbit coupling or phonons, as the bare bands' conductivity masses, averaged over each edge's carriers at 300 K", "program": "The DFT code and BoltzTraP2 26.3.1"}, "notes": ["A carrier's mass is the harmonic mean over directions.", "The distance to the next band is the least at one k-point, among the states within 0.1 eV of the edge.", "A density-of-states mass is that of one band with both spins which would hold as many carriers.", "The moments are held in their order, which a real crystal may have lost at 300 K. Another order, even of nearly the same energy, can halve or double a heavy mass.", "Values are capped at 50 mₑ. A heavier mass is only rough, and the interpolation's noise can make it far too light.", "These masses can depend strongly on the U, and with the same U two codes differed by a quarter in one of our tests. Real carriers in such a crystal may hop as small polarons, which are left out.", "Coordinates of k are in the reciprocal axes of the conventional cell.", "The remaining notes are on the crystal's structure and ground state.", "In our tests on oxides, the gap in r²SCAN with a U missed measured ones by 0.5 eV on average, and was about as often too wide as too narrow.", "r²SCAN+U can choose the wrong magnetic order, or give one to a crystal that really has none.", "With a U, an order of the d orbitals can distort a crystal far more than it really does."], "caution": "Some of these results are doubtful; see the notes after them.", "values": {"electron_mass_mₑ": 0.77, "electron_masses_by_direction_mₑ": {"at 2° from the normal to the ab plane": 0.69, "at 5° from [1−10]": 0.8, "at 5° from [110]": 0.84}, "electron_density_of_states_mass_mₑ": 0.74, "effective_density_of_conduction_states_at_300_K_per_cm3": 1.6e+19, "conduction_bottom_at": "Γ", "distance_to_the_next_conduction_band_of_its_spin_eV": 0.26, "distance_to_the_conduction_bottom_of_the_other_spin_eV": 0.0, "hole_mass_mₑ": "over 50", "hole_masses_by_direction_mₑ": {"at 20° from the normal to the ac plane": 40, "at 5° from [11−1]": "over 50", "at 22° from a": "over 50"}, "hole_density_of_states_mass_mₑ": 16, "effective_density_of_valence_states_at_300_K_per_cm3": 1.5e+21, "valence_top_at": "zone-boundary point k = (0.5, 0, −0.5)", "distance_to_the_next_valence_band_of_its_spin_eV": 0.0, "distance_to_the_valence_top_of_the_other_spin_eV": 2.17}, "structure": {"cell": {"a": 8.294, "b": 8.297, "c": 8.869, "alpha": 117.85, "beta": 90.01, "gamma": 119.97}, "sites": [["V", "1a", 0, 0, 0], ["Sb", "1a", 0.207, 0.4169, 0.6265], ["Sb", "1a", 0.5064, 0.0146, 0.5234], ["Sb", "1a", 0.7136, 0.4292, 0.1452], ["P", "1a", 0.1026, 0.5003, 0.3243], ["P", "1a", 0.3151, 0.2146, 0.8228], ["P", "1a", 0.3944, 0.2181, 0.3231], ["P", "1a", 0.6065, 0.9228, 0.8233], ["P", "1a", 0.8215, 0.9262, 0.3225], ["P", "1a", 0.8972, 0.5049, 0.8224], ["O", "1a", 0.0174, 0.0939, 0.4777], ["O", "1a", 0.033, 0.4225, 0.7749], ["O", "1a", 0.0559, 0.3007, 0.1537], ["O", "1a", 0.0747, 0.4617, 0.4807], ["O", "1a", 0.1182, 0.1014, 0.8429], ["O", "1a", 0.2429, 0.0915, 0.15], ["O", "1a", 0.3156, 0.6946, 0.3733], ["O", "1a", 0.3365, 0.0354, 0.6746], ["O", "1a", 0.3484, 0.3841, 0.7747], ["O", "1a", 0.3763, 0.0557, 0.3737], ["O", "1a", 0.3811, 0.4014, 0.4774], ["O", "1a", 0.3889, 0.7389, 0.7761], ["O", "1a", 0.4806, 0.3534, 0.9989], ["O", "1a", 0.6022, 0.342, 0.3103], ["O", "1a", 0.6365, 0.9748, 0.6745], ["O", "1a", 0.6433, 0.1258, 0.9992], ["O", "1a", 0.6765, 0.9942, 0.3726], ["O", "1a", 0.6967, 0.3352, 0.6737], ["O", "1a", 0.7372, 0.7055, 0.3097], ["O", "1a", 0.7399, 0.859, 0.8425], ["O", "1a", 0.8481, 0.9055, 0.1501], ["O", "1a", 0.8699, 0.5141, 0.9981], ["O", "1a", 0.9664, 0.5717, 0.3103], ["O", "1a", 0.9825, 0.7221, 0.8435]], "relaxed_in": "r²SCAN+U (U = 1 eV on V)", "starting_structure": "a calculated one from the Alexandria database"}, "ground_state": {"method": "r²SCAN+U", "program": "dft", "energy_above_hull_meV_per_atom": 0, "magnetic_order": "ferromagnetic", "kind_of_order_is_decided_in_this_method": false}, "notes_on_the_results": {"notes": ["The valence band comes within 0.02 eV of its top at Γ too.", "Holes, whose edge lies at the zone-boundary point k = (0.5, 0, −0.5): 39.8 mₑ at 20° from the normal to the ac plane, 51 at 5° from [11−1] and 93 at 22° from a, with a harmonic mean of 54. Their band comes within 0.02 eV of that edge at Γ, where the gap counts as direct. Their density-of-states mass, that of one band with both spins which would hold as many carriers as all their valleys do, is 15.6 mₑ. At the edge's own wavevector, the next band of its spin lies 0.09 eV lower. Among the states within 0.1 eV of the edge, that vertical distance falls to zero. The other spin's edge lies about 2.17 eV lower.", "The gap of these bands, 1.48 eV, is well under HSE06's, 2.69, but HSE06 can overstate the gaps of such compounds, so either may be the nearer.", "The remaining notes are on the crystal's structure and ground state.", "The crystal's structure is within 0.1 Å of space group R3.", "The crystal's relaxation began in space group R3 with 34 atoms in the primitive cell, and didn't keep that symmetry.", "The magnetic order is undecided, since the lowest states are too close to rank with confidence. The spins lie 8.3 Å or more apart and hardly couple, so they would be paramagnetic at all but the lowest temperatures."], "on_the_method": {"known_error": "We have no test on magnets or on bands as narrow as its holes', whose masses depend strongly on the functional and the U, and whose real carriers often hop as small polarons."}}, "run_times": {"this_property": ["r²SCAN+U single point with band energies, 5 runs (34 atoms, 90 k-points, spin-polarised): from 2.0 min (bands at 63 k-points) to 5.0 min (bands at 320 k-points) on 16 vCPUs (AMD EPYC), summing to 18 min.", "BoltzTraP2, band interpolation and Boltzmann transport (34 atoms, 5 bands, 539 irreducible k-points): 5 s on 4 vCPUs (AMD EPYC).", "Together these used 4.9 vCPU-hours."]}}